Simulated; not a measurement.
{"formula": "W", "space_group": "Im-3m", "property": "sound speeds, the Debye temperature, and rough estimates of the thermal conductivity", "method": {"name": "Christoffel's equation for sound, starting from the crystal as relaxed in rVV10", "program": "VASP 6.6.1", "run_in": "rVV10", "by_quantity": ["Debye temperature, longitudinal speed of sound, transverse speed of sound: rVV10, from the elastic constants"], "in_general": "The elastic constants, from strained cells in the ground state's own method, give the speeds and the Debye temperature. Cahill's model gives the conductivity of a glass, and Slack's formula a rough one for the crystal, with no scattering calculated and the anharmonicity guessed from Poisson's ratio. In our test on 51 measured crystals, with r²SCAN's elastic constants, Slack's was typically off by a factor of 2.6, either way. The ground state's own program gives the stresses. Our own scripts fit the elastic constants to them, and apply the published formulas."}, "structure": {"cell": {"a": 3.205}, "sites": [["W", "2a", 0, 0, 0]], "relaxed_in": "rVV10", "starting_structure": "a measured one from the Crystallography Open Database"}, "values": {"longitudinal_sound_speed_of_a_polycrystal_in_km/s": 5.2, "shear_sound_speed_of_a_polycrystal_in_km/s": 2.85, "Debye_mean_of_the_sound_speeds_in_km/s": 3.18, "highest_sound_speed_in_any_direction_in_km/s": 5.23, "lowest_sound_speed_in_any_direction_in_km/s": 2.82, "acoustic_impedance_of_a_polycrystal_in_MRayl": 96.4, "Debye_temperature_from_the_elastic_constants_in_K": 372, "least_lattice_thermal_conductivity_at_300_K_by_Cahill's_model_in_W/(m_K)": 0.85, "lattice_thermal_conductivity_at_300_K_by_Slack's_formula_in_W/(m_K)": null}, "notes_on_the_results": {"notes": ["Sound, from the elastic constants by VASP's rVV10: in a polycrystal 5.20 km/s lengthwise and 2.85 in shear, from a bulk modulus of 300 GPa, a shear modulus of 151 GPa and a density of 18.55 g/cm³. Its acoustic impedance is 96.4 MRayl.", "The three waves' speeds in km/s are 5.23, 2.82 and 2.82 along a. Over all directions they range from 2.82 to 5.23.", "Debye temperature: 372 K, from a mean speed of 3.18 km/s, which is over the single crystal's directions and weights the slowest waves most.", "Cahill's model gives 0.85 W/(m K) at 300 K for the conductivity that its lattice would have as a glass, which is roughly the least that it could have.", "In rVV10 it is a metal, whose electrons carry and scatter heat, so Slack's estimate is left out."]}, "run_times": {"this_calculation": ["The learned potential PET-OMat, finite-difference Hessian to precondition DFT's relaxation, 2 runs (1 atom): 1 s each on 4 vCPUs (AMD EPYC).", "VASP, rVV10 relaxation in a fixed cell for the elastic constants, 2 runs (1 atom, 29×29×29 k-mesh, 1 step): 1.7 min each on 16 vCPUs (AMD EPYC).", "Together these used 55 vCPU-minutes."]}}